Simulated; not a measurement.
{"material": "amorphous Si₈₅Ba₁₅ oxynitride with 52% N", "nominal_atomic_percent": {"Ba": 6.08, "N": 30.93, "O": 28.55, "Si": 34.44}, "how_its_cells_were_made": "The learned potential PET-MAD-S 1.6 cooled 6 melts of about 99 atoms (starting temperature 3700 to 4000 K) at 81 to 88 K/ps, with its pressure corrected to DFT's, to 45% of their starting temperature, and then to 300 K in a few ps. VASP, in r²SCAN+rVV10 without spin, then relaxed each glass's atoms and volume at 0 K. Springs kept the hot anions from pairing. So fast a quench leaves more disorder than a real glass has, and the composition may really crystallise or unmix.", "cell": "Number 3 of 6. One cell's values scatter about the glass's.", "atoms_in_the_cell": {"Ba": 6, "N": 30, "O": 29, "Si": 34}, "structure": {"method": "A learned potential's quench, last relaxed in r²SCAN+rVV10 by our DFT code.", "cubic_cell_side_angstrom": 11.183, "positions_angstrom": {"Ba": [[9.5, 6.36, 1.89], [3.34, 10.02, 2.71], [4.98, 3.76, 7.25], [10.26, 0.6, 9.07], [6.97, 3.74, 3.4], [2.31, 4.4, 2.49]], "N": [[2.54, 9.24, 8.98], [4.13, 2.14, 10.07], [8.86, 4.54, 9.39], [3.41, 6.38, 0.75], [8.74, 1.94, 10.51], [10.69, 1.74, 1.37], [8.14, 8.07, 5.68], [8.74, 5.77, 7.22], [2.53, 4.65, 7.36], [7.73, 10.57, 6.94], [7.94, 1.52, 5.02], [7.65, 10.37, 4.17], [5.76, 1.01, 8.3], [5.39, 0.37, 5.65], [1.92, 8.93, 0.67], [1.27, 2.47, 6.14], [8.09, 1.34, 2.18], [1.55, 0.6, 2.31], [5.37, 0.9, 2.91], [1.89, 6.77, 9.97], [11.17, 4.34, 7.54], [3.11, 0.85, 7.26], [7.02, 10.72, 9.85], [4.63, 7.67, 9.79], [1.56, 0.33, 10.56], [10.26, 0.4, 3.87], [1.04, 7.2, 7.23], [0.24, 8.98, 9.55], [5.13, 9.78, 7.82], [5.04, 5.88, 3.01]], "O": [[0.58, 2.82, 3.61], [6.91, 6.55, 9.08], [8.74, 2.88, 7.38], [9.21, 9.57, 10.89], [5.04, 2.97, 4.77], [4.74, 4.05, 1.06], [6.44, 3.63, 10.19], [3.15, 1.15, 4.5], [6.0, 1.31, 0.31], [7.09, 8.26, 11.06], [6.1, 6.11, 0.4], [0.89, 5.05, 5.16], [10.18, 0.97, 6.48], [9.02, 5.71, 4.37], [5.63, 8.36, 4.52], [9.05, 8.85, 8.27], [1.9, 2.58, 0.3], [1.46, 2.44, 8.93], [10.2, 9.67, 6.0], [8.48, 3.78, 0.95], [9.4, 7.03, 9.91], [7.35, 7.56, 3.16], [7.0, 10.32, 1.33], [1.21, 11.03, 5.44], [0.81, 6.43, 1.48], [6.62, 5.95, 5.22], [4.42, 10.55, 10.3], [9.92, 3.28, 5.15], [4.2, 4.89, 9.81]], "Si": [[6.62, 10.65, 8.25], [1.84, 7.24, 0.54], [8.81, 9.23, 6.72], [9.52, 4.3, 7.8], [3.51, 6.36, 10.17], [7.27, 8.74, 4.33], [4.61, 0.21, 7.22], [5.4, 0.73, 10.04], [8.56, 0.57, 3.63], [1.45, 3.39, 7.61], [8.45, 6.12, 8.9], [6.49, 0.68, 1.72], [5.98, 6.83, 3.95], [0.37, 3.49, 5.12], [9.09, 2.11, 0.95], [1.19, 5.6, 6.85], [4.78, 1.42, 4.39], [4.21, 9.28, 9.19], [1.64, 9.74, 10.39], [2.45, 1.83, 10.08], [2.25, 1.08, 5.88], [10.81, 11.04, 5.42], [4.84, 5.73, 1.38], [0.19, 1.34, 2.93], [9.16, 2.15, 6.0], [7.56, 9.79, 11.09], [4.87, 3.59, 10.65], [7.04, 0.12, 5.54], [6.15, 7.19, 10.36], [8.27, 6.33, 5.63], [1.11, 1.2, 0.82], [9.82, 8.59, 9.7], [8.07, 3.47, 10.45], [1.42, 7.9, 8.68]]}}, "density": {"method": "The volume that VASP's r²SCAN+rVV10 gave after the learned potential's quench.", "known_error": "It was 4% from the measured density (root mean square) in 45 oxide glasses and dense films.", "g_per_cm3": 3.16}, "thermal_conductivity": {"method": "Calculated by the harmonic theory of Allen and Feldman, in r²SCAN+rVV10 without spin, by our plane-wave PAW DFT code. That relaxed the cell's atoms again at its volume, to 0.003 eV/Å, and found its force constants by perturbation theory, at 500 eV and Γ. They were interpolated to 4×4×4 wavevectors, with the long-ranged forces of the Born charges. A mode's diffusivity sums its couplings to the others by the heat flux, and we gave that sum's delta function a Gaussian's standard deviation of 1.6 meV, which is four spacings of the lower half of the modes. The modes have Bose–Einstein statistics, and the structure is frozen at every temperature. Anharmonicity, the long free paths of sound waves, any electrons' heat and a film's interfaces are left out.", "known_error": "It usually reads low, and it failed its check on films. For about 55 bulk oxide glasses at room temperature, it gave a median 0.8 of the measured value, and 0.65 to 1.1 for eight in ten. About a quarter of those were measured as diffusivities, which we multiplied by our own heat capacities. For 19 oxide and nitride films the median was 0.8 too, but that range was 0.5 to 1.6, and it predicted the changes between one laboratory's films no better than assuming none. In–Zn and In–Ga–Zn oxides read 0.45 to 0.75, and no oxide of Hf or Zr could be checked. Other temperatures are nearly unchecked, and the cold values can be much lower still, as Si₃N₄'s was at 100 K.", "at_300_k_w_per_m_k": 0.79, "along_x_y_and_z_at_300_k_w_per_m_k": [0.806, 0.762, 0.801], "by_temperature_w_per_m_k": {"100 K": 0.331, "150 K": 0.498, "200 K": 0.623, "250 K": 0.718, "300 K": 0.79, "400 K": 0.888, "500 K": 0.949, "600 K": 0.988}}, "dielectric_response": {"method": "Perturbation theory in r²SCAN+rVV10 by our DFT code, on a shifted 2×2×2 mesh, with the ions' part from the harmonic modes at Γ. One soft mode can dominate that part in a cell.", "known_error": "These weren't themselves checked against measurements. In 356 oxide cells both constants were a median 2% above those of a method in VASP, whose static constant erred by about 25% against measured oxides. That one was 1.6 to 1.8 times too high for five of nine films with much La or Zr, and only 0.4 to 0.6 of the four highest measured constants, those of Nb₂O₅, SrTa₂O₆, LaLuO₃ and a bismuth borate.", "electronic_dielectric_constant": 3.07, "static_dielectric_constant": 8.35, "mean_born_charges_e": {"Ba": 2.68, "N": -2.21, "O": -1.89, "Si": 3.09}}, "run_times": ["r²SCAN+rVV10 relaxation, perturbation theory with a field and Allen–Feldman sums in our DFT code (99 atoms): 435 s on 16 vCPUs (AMD EPYC)."]}